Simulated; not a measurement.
{"formula": "Ni6IrCu2", "space_group": "C2/m", "property": "Mössbauer parameters", "of": {"nucleus": "193Ir"}, "method": {"name": "r²SCAN", "program": "dft", "known_error": "These runs use the DFT code's usual PAW data, as the ground state did."}, "notes": ["The hyperfine field rests on the calculated magnetic order, leaves out its orbital and dipolar parts, which can be as large, and isn't given as a value. It has hardly been tested at this nucleus, and may be several times off.", "Spin–orbit coupling is left out, which can move the gradients at and beside Ir. In our tests it moved some heavy elements' by next to nothing, and Bi's in Bi₂Se₃ by over half.", "The gradients are those of the magnetic state, whose order, uneven filling of the orbitals or slight distortion can give a site a gradient or an asymmetry that the structure's symmetry forbids.", "The remaining notes are on the crystal's structure and ground state.", "r²SCAN can give a metal moments that are too large, or that the real one lacks, and can choose the wrong order."], "values": {"sites": {"Ir": {"isomer_shift_mm_per_s": 1.27, "quadrupole_splitting_mm_per_s": -0.32, "Vzz_1e21_V_per_m2": -2.09, "asymmetry": 0.17, "Vzz_axis": "at 39° to its shortest bond (to Ni)", "contact_hyperfine_field_T": null}}}, "structure": {"cell": {"a": 8.27, "b": 2.509, "c": 9.953, "beta": 94.91}, "sites": [["Ni", "4i", 0.1329, 0, 0.4345], ["Ni", "4i", 0.2839, 0, 0.1115], ["Ni", "4i", 0.4314, 0, 0.7779], ["Ir", "2a", 0, 0, 0], ["Cu", "4i", 0.1491, 0, 0.6742]], "relaxed_in": "r²SCAN", "starting_structure": "a calculated one from the Alexandria database"}, "ground_state": {"method": "r²SCAN", "program": "dft", "energy_above_hull_meV_per_atom": 119, "magnetic_order": "ferromagnetic"}, "notes_on_the_results": {"notes": ["The parameters are for atoms at rest. Velocities are for the γ ray of 73 keV. The splitting has the sign of eQVzz, for the ground level's tabulated quadrupole moment Q of +751 mb (Stone, IAEA, INDC(NDS)-0833, 2021).", "At Ir, a coarser mesh of k-points changes the quadrupole splitting by 0.08 mm/s.", "At Ir the calculation gives a contact hyperfine field of −33.2 T, counted as positive along the crystal's net spin moment.", "By Löwdin's projections in the DFT code, Ir's d orbitals hold 8.02 electrons, and dxy + dx²−y² − (dxz + dyz)/2 − dz² is −0.11, with z along the axis of Vzz. These counts move charge from anions to cations, so they compare only between sites with like neighbours, and to about 0.03 electron. A positive imbalance makes Vzz more positive, but uneven p orbitals, which aren't counted, often outweigh it.", "The isomer shift is against Ir metal, from the density at the nucleus by a straight line that is fitted to the measured shifts of 7 sites. So few sites make the known error itself unsure, and five of them are complex ions, which we calculated in salts of our own choice."]}, "run_times": {"this_property": ["r²SCAN single point with electric field gradients (9 atoms, 4,050 k-points, spin-polarised): 4.9 min on 16 vCPUs (Intel Xeon).", "r²SCAN single point with electric field gradients on a coarser k-mesh as a check (9 atoms, 1,800 k-points, spin-polarised): 1.9 min on 16 vCPUs (Intel Xeon).", "r²SCAN single point (9 atoms, 960 k-points, spin-polarised): 56 s on 16 vCPUs (AMD EPYC).", "Together these used 2.0 vCPU-hours."]}}